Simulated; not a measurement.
{"fragment": "cyclo[C(C(C)(CH3))CHCHC(CH3)CHCH]", "formula": "C10H10", "face": "Ru(0001)", "about": "Part of a network of reactions for the thermal atomic layer deposition of Ru on itself. The slab was cut from the crystal at rev-vdW-DF2's lattice (a = 2.711, c = 4.276 Å), and is 6.4 Å thick, with its lowest 50% of atoms held. In rev-vdW-DF2's tests of this slab with Cl, CO and an adatom, a finer k-mesh than the energies' moved an energy of adsorption by up to 0.01 eV (0.5%), a wider cell (where the site was the same) by 0.01 eV (0.6%), and more held layers by 0.07 eV (3.3%), where the percentages are of those energies' mean size.", "method": "Plane-wave PAW DFT. rev-vdW-DF2 made the structures and vibrations, from starts that learned potentials proposed, and r²SCAN+rVV10, optB88-vdW and RPBE are single points on those structures. optB88-vdW is close kin to rev-vdW-DF2, so their agreement shows little, and RPBE has no dispersion, so it binds large fragments too weakly. A star marks what is adsorbed. Each fragment is alone in its cell on a clean face, where a film that grows is crowded and rough. Energies are electronic, with no zero-point energy unless they say so. The slab is Ru100, with its lowest 50 atoms held, in a cell of 1.59 nm² by 25 Å, with a dipole correction. Its k-mesh is 2×2 shifted for structures and 3×3 shifted for energies, which are extrapolated from a Gaussian smearing of 0.2 eV. Each energy had a search for lower electronic states. rev-vdW-DF2's also tested for a magnet, and the other methods have spin only where it found one. Free molecules and solids were relaxed in rev-vdW-DF2 too, in cells and meshes of their own, and each method has one cutoff for them and the slab. Atoms count as bonded within 1.22 times the sum of their covalent radii plus 0.1 Å, and hollows of different stacking aren't told apart. Wavenumbers are with the slab held still, so by the reduced mass the stretch of a bond to one of its atoms is too low, by up to about half where that atom is much the lighter.", "search": "The learned potential PET-MAD relaxed 112 starts, which were made by docking it at random sites. It then tried 96 changes to the lowest. Another learned potential relaxed 144 more starts. DFT relaxed 4 of the proposed structures.", "known_errors": ["Against 9 binding energies of H, O and small molecules on Ru, Rh and Ir, derived from measurements, the mean absolute error was 0.33 eV (29% of the mean size) in rev-vdW-DF2, 0.49 (43%) in r²SCAN+rVV10, 0.33 (29%) in optB88-vdW and 0.29 (25%) in RPBE. In rev-vdW-DF2, all of them were too strong. RPBE's error is mostly that of NH₃ and two alkanes, which it binds too weakly or not at all. In rev-vdW-DF2, 7 differences between them of over 0.2 eV (0.61 on average) were 25% off, and 100% had the right sign. So rev-vdW-DF2 missed our pass mark (0.2 eV and 25%, with differences under 50% off and 85% right in sign). Trends between faces are barely tested. No measured case had a halogen, a precursor or a large ligand, or was on Mo or a compound.", "A random 75 early fragments were searched again, about three times as hard and from another seed. In rev-vdW-DF2 that found a state over 0.1 eV lower (3% of a mean formation energy) in 6 of them, by at most 0.8 eV. The larger ones among them had had about 50 to 65 starts on PET-MAD, where later ones have 112."], "first_starts_that_became_something_else_on_PET-MAD": {"[CH3][C]1[CH][CH][C]2([C][C]2[CH3])[CH][CH]1*": 2, "cyclo[C(C(C)(CH3))CHCC(CH3)CHCH]* + H*": 1, "[CH3][C]1[C][CH][C]2([C][C]2[CH3])[CH][CH]1* + H*": 1, "[CH3][C]1[C][CH]2[CH][C]1[CH][CH][C]2[CH3]*": 1}, "formation_energy_eV": {"reaction": "10 CH4(g) → cyclo[C(C(C)(CH3))CHCHC(CH3)CHCH]* + 15 H2(g)", "rev-vdW-DF2": 6.76, "r²SCAN+rVV10": 7.7, "optB88-vdW": 6.98, "RPBE": 10.64, "range": "3.88 eV, 48% of their mean size (0.94 eV without RPBE)", "signs": "agree"}, "in_rev-vdW-DF2": {"bonded": "C to 3 Ru; C to 1 Ru (×7)", "bonds_to_the_slab_Å": {"C1–Ru(s)": [2.02, 2.03, 2.08], "C2–Ru(s)": [2.17], "C7–Ru(s)": [2.48], "C8–Ru(s)": [2.14], "C10–Ru(s)": [2.42], "C12–Ru(s)": [2.2], "C17–Ru(s)": [2.35], "C19–Ru(s)": [2.21]}, "own_bonds_Å": {"C1–C2": 1.45, "C2–C3": 1.51, "C2–C7": 1.47, "C7–C8": 1.45, "C8–C10": 1.44, "C10–C12": 1.45, "C12–C13": 1.51, "C12–C17": 1.46, "C7–C19": 1.47, "C17–C19": 1.43}, "bader_charge_e": -0.82, "bader_charges_e": {"C1": -0.51, "C2": -0.07, "C3": 0.03, "C7": -0.06, "C8": -0.11, "C10": -0.12, "C12": -0.07, "C13": 0.03, "C17": -0.1, "C19": -0.11}, "work_function_eV": {"clean": 5.29, "with_it": 4.46}, "d_band_centre_of_the_bonded_atoms_when_clean_eV": -1.46, "largest_move_of_a_slab_atom_Å": 0.12, "wavenumbers_cm-1": "62 99 132 166 191 200 242 247 257 284 324 354 390 448 471 490 522 545 572 581 637 680 740 764 791 856 879 918 938 955 994 1000 1015 1052 1110 1121 1206 1231 1246 1279 1325 1350 1351 1359 1382 1413 1414 1423 1427 1430 2891 2913 2960 2964 2976 2989 3002 3028 3051 3075", "poses_and_their_eV_above_it_on_the_structures_mesh": [["C to 3 Ru; C to 1 Ru (×7)", 0.0], ["C to 3 Ru; C to 1 Ru (×6)", 0.13], ["C to 3 Ru; C to 1 Ru (×7)", 0.25], ["C to 3 Ru; C to 1 Ru (×6); C to 2 Ru", 0.43]], "structure_Å": "C1 0.00 0.00 1.30; C2 0.00 1.18 2.14; C3 1.14 1.48 3.09; H4 1.40 2.55 3.11; H5 2.03 0.91 2.79; H6 0.86 1.17 4.11; C7 -1.20 2.03 2.12; C8 -2.53 1.46 2.14; H9 -2.64 0.44 2.50; C10 -3.69 2.31 2.11; H11 -4.65 1.85 2.39; C12 -3.62 3.76 2.20; C13 -4.66 4.47 3.04; H14 -4.44 4.33 4.11; H15 -4.68 5.55 2.83; H16 -5.67 4.07 2.84; C17 -2.26 4.31 2.20; H18 -2.16 5.35 2.55; C19 -1.09 3.49 2.23; H20 -0.16 3.92 2.61; Ru(s) -1.39 -0.80 0.08; Ru(s) 1.44 -0.78 0.10; Ru(s) 0.06 1.64 0.02; Ru(s) -2.72 1.57 0.01; Ru(s) -4.03 3.95 0.04; Ru(s) -1.29 4.01 0.09"}, "run_times": ["a search for a fragment's poses with the learned potential PET-MAD (120 atoms): 739 s on 16 vCPUs (AMD EPYC).", "relaxations with a learned potential, and not DFT (120 atoms): 25 s on one shared H100.", "rev-vdW-DF2 relaxation of a slab, 5 runs (100 to 120 atoms): 82 to 231 s each on 16 vCPUs (AMD EPYC).", "rev-vdW-DF2 single point on a slab, with a search for lower electronic states, 3 runs (100 to 120 atoms): 47 to 1,048 s each on 16 vCPUs (AMD EPYC).", "r²SCAN+rVV10 single point on a slab, with a search for lower electronic states, 2 runs (100 to 120 atoms): 266 to 459 s each on 16 vCPUs (AMD EPYC).", "optB88-vdW single point on a slab, with a search for lower electronic states, 2 runs (100 to 120 atoms): 78 to 153 s each on 16 vCPUs (AMD EPYC).", "RPBE single point on a slab, with a search for lower electronic states, 2 runs (100 to 120 atoms): 54 to 127 s each on 16 vCPUs (AMD EPYC).", "rev-vdW-DF2 force constants of an adsorbate by finite differences in the DFT code, 4 runs (120 atoms): 1,068 to 1,674 s each on 16 vCPUs (AMD EPYC)."]}